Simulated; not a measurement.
{"formula": "Mn6CoRu5", "space_group": "Immm", "property": "relaxed structure and formation energy", "method": {"name": "r²SCAN", "program": "dft", "known_error": "On magnetic metals in our tests, it missed measured formation enthalpies by 0.08 eV per atom and volumes by 2% on average. Its competing phases and elements may have used any of our builds. Put on one zero, their energies agreed within 0.13 meV per atom in nine of ten, but about one magnetic run in fifty ended in another state."}, "notes": ["A learned potential took the relaxation's first steps, and DFT finished it. No distortion of lower symmetry was looked for, except any that an order of spins or orbitals brings, so the crystal may be unstable against one.", "The hull is built from a list of measured and predicted phases of these elements, in the same method. Most of those were relaxed by a learned potential and then loosely by DFT, which in a few left the potential's cell as it was.", "In our tests the cohesive energies of 22 transition metals missed by 0.4 eV per atom on average, and a compound carries its elements' errors in proportion.", "The states at the Fermi level are averaged over about 0.1 eV.", "A label such as Mn1 counts that element's sites, in the structure's order.", "The formation energy is relative to antiferromagnetic δ-Mn (lower in r²SCAN than its usual form), ferromagnetic fcc Co (lower in r²SCAN than its usual form) and hcp Ru.", "Our list of phases has no other structure of this formula, so none was compared.", "r²SCAN puts the magnetic metals Cr, Fe and Co too low in energy beside many of their compounds, so one that has been made can seem unstable, most of all where that element is among its competing phases. In our tests, the formation energies of CoSb, Co₂P, Zr₂Co, HfCo₂, FeGe, FeSi and Cr₃Si lay about 0.1 to 0.2 eV per atom above measured ones, but those of Pt's alloys with Cr or Fe (CrPt₃, FePt, FePt₃ and Fe₃Pt) lay about as far below.", "r²SCAN can give a metal moments that are too large, or that the real one lacks, and can choose the wrong order.", "r²SCAN's large moments on Mn made several metals' volumes over 5% too large in our tests."], "values": {"formation_energy_eV_per_atom": -0.105, "energy_above_hull_meV_per_atom": 33, "cohesive_energy_eV_per_atom": 4.74, "band_gap_eV": 0.0, "states_at_fermi_level_per_eV_per_atom": 0.58, "unenhanced_sommerfeld_coefficient_mJ_per_K2_per_mol_of_atoms": 1.36, "density_g_per_cm3": 9.4, "volume_Å3_per_atom": 13.16, "magnetic_order": "ferromagnetic", "kind_of_order_is_decided_in_this_method": true, "net_moment_μB_per_formula_unit": 19.77, "dimensions_of_bonding": 3, "is_polar": false, "nearest_neighbours_Å": {"Mn–Co": 2.51, "Mn–Ru": 2.55}, "neighbours": {"Mn1": "2 Co at 2.54 Å, 6 Ru (2 at 2.59, 2 at 2.61 and 2 at 2.62 Å) and 5 Mn (1 at 2.86 and 4 at 2.94 Å)", "Mn2": "1 Co at 2.51 Å, 7 Ru at 2.55 to 2.60 Å and 6 Mn (1 at 2.92, 2 at 2.94 and 3 at 3.05 Å)", "Co": "8 Mn (4 at 2.51 and 4 at 2.54 Å) and 6 Ru (2 at 2.98 and 4 at 3.01 Å)", "Ru1": "8 Mn (4 at 2.55 and 4 at 2.61 Å), 4 Ru at 2.98 Å and 2 Co at 2.98 Å", "Ru2": "8 Mn (4 at 2.56 and 4 at 2.59 Å), 4 Ru (2 at 2.93 and 2 at 2.98 Å) and 2 Co at 3.01 Å", "Ru3": "8 Mn (6 at 2.60 and 2 at 2.62 Å) and 6 Ru (2 at 2.93 and 4 at 2.98 Å)"}, "lowest_mixture_of_other_formulas": [{"formula": "MnRu", "space_group": "Pm-3m", "share_of_atoms": 0.667, "formation_energy_eV_per_atom": -0.122, "structure_is_by_analogy": true}, {"formula": "Mn2Co", "space_group": "I4/mmm", "share_of_atoms": 0.25, "formation_energy_eV_per_atom": -0.227, "structure_is_from": "our own calculations"}, {"formula": "Ru", "share_of_atoms": 0.083}], "energy_above_that_mixture_meV_per_atom": 33}, "structure": {"cell": {"a": 4.204, "b": 5.961, "c": 12.602}, "sites": [["Mn", "4g", 0, 0.2398, 0], ["Mn", "8l", 0, 0.2554, 0.3375], ["Co", "2b", 0, 0.5, 0.5], ["Ru", "2c", 0.5, 0.5, 0], ["Ru", "4i", 0, 0, 0.1711], ["Ru", "4j", 0.5, 0, 0.3329]], "relaxed_in": "r²SCAN", "before_relaxation": {"source": "a calculated one from the Alexandria database", "space_group": "Immm", "cell": {"a": 4.216, "b": 5.96, "c": 12.615}, "sites": [["Mn", "4g", 0, 0.2404, 0], ["Mn", "8l", 0, 0.2551, 0.3371], ["Co", "2b", 0, 0.5, 0.5], ["Ru", "2c", 0.5, 0.5, 0], ["Ru", "4i", 0, 0, 0.1702], ["Ru", "4j", 0.5, 0, 0.3332]]}}, "run_times": {"relaxation_and_ground_state": ["The learned potential PET-OMat, first guess at the structure, which DFT may not use (12 atoms): 8 s on 4 vCPUs (AMD EPYC).", "r²SCAN single point (12 atoms, 64 k-points, spin-polarised): 61 s on 4 vCPUs (Intel Xeon).", "r²SCAN single point (12 atoms, 320 k-points, spin-polarised, light settings): 54 s on 16 vCPUs (Intel Xeon).", "r²SCAN relaxation, 3 runs (spin-polarised): from 11 s (12 atoms, 243 k-points, 5 steps) to 41 s (24 atoms, 150 k-points, 6 steps) on 16 vCPUs, summing to 81 s.", "r²SCAN single point, 24 runs (spin-polarised): from 6 s (12 atoms, 320 k-points, light settings) to 1.8 min (24 atoms, 270 k-points) on 16 vCPUs, summing to 13 min.", "r²SCAN single point with band energies (12 atoms, 540 k-points, bands at 235 k-points, spin-polarised): 21 s on 16 vCPUs (AMD EPYC).", "Together these used 4.3 vCPU-hours."]}}